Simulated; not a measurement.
{"formula": "Ba2AcNpO6", "space_group": "P2_1/c", "property": "relaxed structure and formation energy", "method": {"name": "r²SCAN+U (U = 1 eV on Np)", "program": "dft", "known_error": "On 18 oxides and halides of Np and Pu in our tests, each left out of the fit of its elements' energies, it missed measured formation enthalpies by 0.04 eV per atom on average, but, partly against estimated enthalpies, it put some halides 0.05 to 0.27 too low."}, "notes": ["A learned potential took the relaxation's first steps, and DFT finished it. No distortion of lower symmetry was looked for, except any that an order of spins or orbitals brings, so the crystal may be unstable against one.", "The values with spin–orbit coupling rest on a further run, with no atom moved and the spins started along c. All the others leave it out.", "The hull is built from a list of measured and predicted phases of these elements, in the same method. Most of those were relaxed by a learned potential and then loosely by DFT, which in a few left the potential's cell as it was.", "The energies of the metals with a U, and of O₂, F₂ and Cl₂, each have a shift that is fitted to measured formation enthalpies.", "A label such as O1 counts that element's sites, in the structure's order.", "The formation energy is relative to bcc Ba, fcc Ac, Np's fitted energy and O₂'s fitted energy.", "Our list of phases has no other structure of this formula, so none was compared.", "The moments on neptunium are the spins alone, without the orbital moment, which opposes the spin and is usually as large or larger. The real moments on neptunium, and their order, may be quite different, or they may vanish.", "Actinium and neptunium have no stable isotopes, so this crystal is radioactive.", "Its gap is called direct or indirect in the zone of the magnetic cell, which is twice as large as the crystal's primitive cell and folds its bands.", "The formation energy isn't corrected for spin–orbit coupling.", "In our tests on NpO₂ and PuO₂, the gap in r²SCAN+U was 0.9 to 1.4 eV too narrow (against the measured gaps in McCleskey et al., J. Appl. Phys. 113, 013515, 2013).", "With spin–orbit coupling a gap in r²SCAN+U is usually too narrow, so it needn't be nearer the real one than the gap without.", "r²SCAN+U can choose the wrong magnetic order, or give one to a crystal that really has none."], "caution": "Some of these results are doubtful; see the notes after them.", "structure": {"cell": {"a": 6.328, "b": 6.379, "c": 10.93, "beta": 124.83}, "sites": [["Ba", "4e", 0.2569, 0.0344, 0.7494], ["Ac", "2a", 0, 0, 0], ["Np", "2d", 0.5, 0, 0.5], ["O", "4e", 0.1735, 0.0347, 0.2685], ["O", "4e", 0.2718, 0.6888, 0.0444], ["O", "4e", 0.3642, 0.227, 0.0539]], "relaxed_in": "r²SCAN+U (U = 1 eV on Np)", "before_relaxation": {"source": "a calculated one from the Alexandria database", "space_group": "P2_1/c", "cell": {"a": 6.359, "b": 6.426, "c": 11.002, "beta": 124.87}, "sites": [["Ba", "4e", 0.2597, 0.0335, 0.7498], ["Ac", "2a", 0, 0, 0], ["Np", "2d", 0.5, 0, 0.5], ["O", "4e", 0.1788, 0.0315, 0.2693], ["O", "4e", 0.2782, 0.6951, 0.0455], ["O", "4e", 0.3591, 0.2298, 0.0531]]}}, "values": {"formation_energy_eV_per_atom": -3.371, "energy_above_hull_meV_per_atom": 7, "band_gap_eV": 1.84, "gap_is_direct": true, "least_direct_gap_eV": 1.84, "density_g_per_cm3": 7.65, "volume_Å3_per_atom": 18.11, "magnetic_order": "antiferromagnetic", "kind_of_order_is_decided_in_this_method": true, "net_moment_μB_per_formula_unit": 0.0, "band_gap_with_spin_orbit_eV": 1.62, "dimensions_of_bonding": 3, "is_polar": false, "nearest_neighbours_Å": {"Np–O": 2.14, "Ac–O": 2.49, "Ba–O": 2.65}, "neighbours": {"Ba": "8 O at 2.65 to 3.23 Å [2 more O at 3.69 to 3.75 Å]", "Ac": "6 O at 2.49 Å [AcO₆ octahedron, angles 87 to 93°]", "Np": "6 O (2 at 2.14, 2 at 2.17 and 2 at 2.18 Å) [NpO₆ octahedron]", "O1": "1 Np at 2.18 Å, 1 Ac at 2.49 Å and 2 Ba at 2.65 and 2.83 Å", "O2": "1 Np at 2.14 Å, 1 Ac at 2.49 Å and 3 Ba (1 at 2.70, 1 at 3.07 and 1 at 3.19 Å)", "O3": "1 Np at 2.17 Å, 1 Ac at 2.49 Å and 3 Ba (1 at 2.69, 1 at 3.00 and 1 at 3.23 Å)"}, "shortest_distances_of_other_pairs_Å": {"Ba–Ac": 3.72, "Ba–Np": 3.73}, "lowest_mixture_of_other_formulas": [{"formula": "Ba3NpO6", "space_group": "P2_1/c", "share_of_atoms": 0.5, "formation_energy_eV_per_atom": -3.19, "structure_is_from": "our own calculations"}, {"formula": "Ac2O3", "space_group": "P-3m1", "share_of_atoms": 0.25, "formation_energy_eV_per_atom": -3.688, "structure_is_from": "the Materials Project"}, {"formula": "BaNpO3", "space_group": "Pnma", "share_of_atoms": 0.25, "formation_energy_eV_per_atom": -3.444, "structure_is_by_analogy": true}], "energy_above_that_mixture_meV_per_atom": 7}, "notes_on_the_results": {"notes": ["The lowest orders that were compared lie within 1 meV per magnetic atom of each other, so in this method the crystal would order only below about 10 K, if at all, unless other pairs of spins couple more strongly.", "Through its 8 O, Ba shares faces with 1 Ac and 1 Np, edges with 4 Ba, 2 Ac and 2 Np, and corners with 6 Ba, 1 Ac and 1 Np. Through its 6 O, Ac shares faces with 2 Ba, edges with 4 Ba, and corners with 2 Ba and 6 Np. Through its 6 O, Np shares faces with 2 Ba, edges with 4 Ba, and corners with 2 Ba and 6 Ac.", "The relaxed crystal is itself among the listed phases, one from Alexandria.", "Occupations of the f shells' natural orbitals, out of 1 for each spin, with U = 1 eV on Np: Np, majority 1.00, 0.99, 0.31, 0.28, 0.19, 0.09 × 2 and minority 0.18, 0.17 × 2, 0.08 × 2, 0.05, 0.00. These 5f orbitals are found without spin–orbit coupling, which would mix them, so the real states are combinations of them.", "The electrons with a U may settle in several states, and this is the lowest that a search found in this cell.", "Its band edges weren't searched for again with spin–orbit coupling, so its gap with that may be too wide."]}, "run_times": {"relaxation_and_ground_state": ["The learned potential PET-OMat, first guess at the structure, which DFT may not use (20 atoms): 7 s on 4 vCPUs (AMD EPYC).", "r²SCAN+U single point, 5 runs (20 atoms): from 25 s (24 k-points, light settings) to 2.9 min (36 k-points, spin-polarised) on 4 vCPUs (Intel Xeon), summing to 7.6 min.", "r²SCAN+U single point, 15 runs (spin-polarised): from 11 s (20 atoms, 36 k-points, light settings) to 3.0 min (20 atoms, 36 k-points) on 16 vCPUs, summing to 15 min.", "r²SCAN+U search for the lowest filling of the orbitals (20 atoms, 8 k-points, spin-polarised, light settings): 81 s on 4 vCPUs (Intel Xeon).", "r²SCAN+U search for the lowest filling of the orbitals (40 atoms, 9 k-points, spin-polarised, light settings): 55 s on 16 vCPUs (Intel Xeon).", "r²SCAN+U relaxation (20 atoms, 36 k-points, spin-polarised, 8 steps): 5.8 min on 16 vCPUs (Intel Xeon).", "r²SCAN+U single point with band energies, 3 runs (40 atoms, spin-polarised): from 52 s (12 k-points, bands at 11 k-points) to 4.1 min (54 k-points, bands at 46 k-points) on 16 vCPUs, summing to 8.8 min.", "r²SCAN+U+SOC single point with band energies (40 atoms, 12 k-points, bands at 11 k-points): 9.3 min on 32 vCPUs (Intel Xeon).", "Together these used 14 vCPU-hours."]}}